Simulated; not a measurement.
{"formula": "SrAg5F8", "space_group": "I-4m2", "property": "orbital make-up of the electronic states", "method": {"name": "r²SCAN, with Löwdin's projections of the states", "program": "our DFT code", "known_error": "In our tests on 61 crystals, our DFT code and VASP agreed within 0.05 eV on a centre and 1 point on a share nine times in ten, but another choice of orbitals often changes a share by 10 to 60% of itself, and typically moves a centre by 0.1 eV, or by 0.3 for an early metal's d and 0.7 for a metal's p."}, "notes": ["Our DFT code projects the states on free atoms' orbitals, made orthogonal by Löwdin's method, and our own script averages over energy, so counts and shares are approximate.", "A shell's centre is the mean energy of the middle 80% of its filled states, over all its element's atoms, and its marks are the means around their 10% and 90% points. Its count includes its share of the bonds, so a formally empty shell has one too.", "What a shell has below the lowest energy that is counted, as in the 2s bands of N, O and F, is left out, so its count can be short.", "Energies are from the valence-band top, and states are counted down to −12 eV. A shell may have gaps between its marks, so its centre is a mean and needn't be a level. Weight in a distant band can pull a mark far out, and the centre too.", "The shares of the highest filled and the lowest empty state are means over any states that are degenerate with them. Those within 0.3 eV can differ, since a flatter band nearby can outweigh that state.", "The rest of the states lies in shells that aren't named, such as most elements' outer s, or in no orbital, as between the atoms. Most metals' empty p shells aren't projected on, so their neighbours' counts and shares take in part of that weight.", "The empty d shell of Sr is projected on for the shares, and not for the counts.", "The d shell of Sr is wide enough to take in part of the neighbours' states, so its weight in the filled states can be too high.", "The remaining notes are on the crystal's structure and ground state.", "r²SCAN can choose the wrong magnetic order, or give one to a crystal that really has none."], "caution": "The crystal's structure or ground state is in some doubt; see the notes after the results.", "structure": {"cell": {"a": 7.262, "c": 7.909}, "sites": [["Ag", "2a", 0, 0, 0], ["Ag", "8i", 0.2609, 0, 0.3591], ["Sr", "2c", 0, 0.5, 0.25], ["F", "8i", 0.1857, 0, 0.6694], ["F", "8i", 0.2999, 0, 0.0279]], "relaxed_in": "r²SCAN", "starting_structure": "a calculated one from the Alexandria database"}, "values": {"filled_shells": {"Ag 4d": {"electrons_per_atom": 9.8, "centre_eV": -1.64, "lower_mark_eV": -4.0, "upper_mark_eV": -0.5}, "F 2p": {"electrons_per_atom": 5.7, "centre_eV": -3.65, "lower_mark_eV": -4.9, "upper_mark_eV": -1.2}}, "shares_within_0.3_eV_of_the_valence_band_top_percent": {"Ag 4d": 70, "F 2p": 29, "the rest": 1}, "shares_within_0.3_eV_of_the_conduction_band_bottom_percent": {"Ag 4d": 63, "F 2p": 34, "the rest": 3}, "shares_of_the_highest_filled_state_percent": {"Ag 4d": 68, "F 2p": 32}, "shares_of_the_lowest_empty_state_percent": {"Ag 4d": 63, "F 2p": 32, "Sr 4d": 1, "the rest": 4}}, "ground_state": {"method": "r²SCAN", "program": "our DFT code", "energy_above_hull_meV_per_atom": 42, "magnetic_order": "antiferromagnetic"}, "notes_on_the_results": {"notes": ["The remaining notes are on the crystal's structure and ground state.", "Another structure of this formula, one from Alexandria in space group I-4, lies 10 meV per atom below the crystal.", "Without a U, the gap in r²SCAN of a compound with moments on an open d shell can be several times too narrow."]}, "run_times": {"this_property": ["Our DFT code, r²SCAN single point with density of states, 2 runs (28 atoms, 75 k-points, 486-point k-mesh for the density of states, spin-polarised): 4.0 min each on 16 vCPUs (AMD EPYC).", "Of these, the runs added for the analysis of the shells (methods run: r²SCAN) used 63 vCPU-minutes.", "Of these, the runs added for the analysis of the band edges (methods run: r²SCAN) used 64 vCPU-minutes.", "A calculation may also rest on runs that weren't added for it."]}}